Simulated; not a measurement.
{"formula": "InW3Te3", "space_group": "P6_3/m", "property": "band gap", "method": {"name": "HSE06, without phonons or spin–orbit coupling, but for the values that name the coupling", "program": "dft", "known_error": "In our tests HSE06 closed several narrow gaps, of up to 0.3 eV, and an optical one of 0.75 eV. A zero can also be false where the real crystal has a lower symmetry."}, "notes": ["The calculation keeps the crystal's symmetry, so it could miss a gap that needs orbitals or charges to order, or atoms to pair."], "values": {"band_gap_eV": 0.0, "band_gap_with_spin_orbit_eV": 0.0}, "structure": {"cell": {"a": 9.551, "c": 4.545}, "sites": [["In", "2c", "1/3", "2/3", 0.25], ["W", "6h", 0.0279, 0.1721, 0.25], ["Te", "6h", 0.3733, 0.3114, 0.25]], "relaxed_in": "r²SCAN+rVV10", "starting_structure": "a guess, made by putting other elements into another crystal's structure, and relaxing or resizing it with learned potentials"}, "ground_state": {"method": "r²SCAN+rVV10", "program": "dft", "energy_above_hull_meV_per_atom": 106, "band_gap_eV": 0.0, "band_gap_with_spin_orbit_eV": 0.0, "magnetic_order": "none"}, "notes_on_the_results": {"notes": ["The valence and conduction bands overlap, by at least 0.37 eV.", "When HSE06 is made self-consistent with spin–orbit coupling, any gap is still under 0.05 eV."]}, "run_times": {"this_property": ["HSE06 single point with band energies (14 atoms, 54 k-points, bands at 4 k-points): 88 s on 16 vCPUs (Intel Xeon).", "HSE06 single point (14 atoms, 54 k-points): 55 s on 16 vCPUs (Intel Xeon).", "HSE06+SOC single point with band energies (14 atoms, 54 k-points, bands at 1 k-point): 9.6 min on 16 vCPUs (Intel Xeon).", "Together these used 3.2 vCPU-hours."]}}